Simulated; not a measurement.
{"formula": "YCrIrO6", "space_group": "P-31c", "property": "electric field gradients and quadrupole couplings", "method": {"name": "r²SCAN+U (U = 1 eV on Cr)", "program": "dft", "known_error": "These runs use the DFT code's usual PAW data, as the ground state did."}, "notes": ["The gradients are for atoms at rest. Vzz is the tensor's principal value of largest size. A coupling is the size of eQVzz/h, for the isotope's tabulated quadrupole moment Q (Stone, IAEA, INDC(NDS)-0833, 2021).", "Spin–orbit coupling is left out, which can move the gradients at and beside Ir. In our tests it moved some heavy elements' by next to nothing, and Bi's in Bi₂Se₃ by over half.", "The gradients are those of the magnetic state, whose order, uneven filling of the orbitals or slight distortion can give a site a gradient or an asymmetry that the structure's symmetry forbids. Where it makes a site's atoms differ, the largest is given. An NQR line leaves out the hyperfine field of that order, which would split it.", "The gradient at Ir depends on how its open d shell is filled, which spin–orbit coupling, left out here, can change. In our tests on four salts of Fe with nearly degenerate d orbitals, the splittings were mostly 1.6 to 3 times too large.", "The remaining notes are on the crystal's structure and ground state.", "The magnetic orders were compared without spin–orbit coupling, which is strong on Ir, and can change which is lowest.", "r²SCAN+U can choose the wrong magnetic order, or give one to a crystal that really has none."], "caution": "The crystal's structure or ground state is in some doubt; see the notes after the results.", "values": {"sites": {"Y": {"Vzz_1e21_V_per_m2": -2.05, "asymmetry": 0.0}, "Cr": {"Vzz_1e21_V_per_m2": 0.54, "asymmetry": 0.0, "isotope": "53Cr", "quadrupole_coupling_size_MHz": 1.96, "highest_NQR_line_MHz": 0.98}, "Ir": {"Vzz_1e21_V_per_m2": 6.2, "asymmetry": 0.0, "Vzz_axis": "along c", "isotope": "191Ir", "quadrupole_coupling_size_MHz": 122, "highest_NQR_line_MHz": 61.2}, "O": {"Vzz_1e21_V_per_m2": 5.94, "asymmetry": 0.35, "isotope": "17O", "quadrupole_coupling_size_MHz": 3.68, "highest_NQR_line_MHz": 1.08}}}, "structure": {"cell": {"a": 5.083, "c": 9.688}, "sites": [["Y", "2b", 0, 0, 0], ["Cr", "2c", "1/3", "2/3", 0.25], ["Ir", "2d", "2/3", "1/3", 0.25], ["O", "12i", 0.0027, 0.3631, 0.6405]], "relaxed_in": "r²SCAN+U (U = 1 eV on Cr)", "starting_structure": "a calculated one from the Open Quantum Materials Database"}, "ground_state": {"method": "r²SCAN+U", "program": "dft", "energy_above_hull_meV_per_atom": 46, "magnetic_order": "antiferromagnetic", "kind_of_order_is_decided_in_this_method": false}, "notes_on_the_results": {"notes": ["By Löwdin's projections in the DFT code, Ir's d orbitals hold 6.62 electrons, and dxy + dx²−y² − (dxz + dyz)/2 − dz² is −0.01, with z along the axis of Vzz. These counts move charge from anions to cations, so they compare only between sites with like neighbours, and to about 0.03 electron. A positive imbalance makes Vzz more positive, but uneven p orbitals, which aren't counted, often outweigh it.", "The gradient at Ir is less sure than the known error says.", "The remaining notes are on the crystal's structure and ground state.", "The crystal has moments on Ir, which has no U, and in our tests on such compounds the gap in r²SCAN+U was typically a third of HSE06's."]}, "run_times": {"this_property": ["r²SCAN+U single point with electric field gradients (18 atoms, 256 k-points, spin-polarised): 3.2 min on 4 vCPUs (Intel Xeon).", "r²SCAN+U single point (18 atoms, 256 k-points, spin-polarised): 33 s on 16 vCPUs (AMD EPYC).", "Together these used 22 vCPU-minutes."]}}